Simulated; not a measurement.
{"formula": "Cr2NiPt6", "space_group": "Fmmm", "property": "altermagnetism and spin splitting", "method": {"name": "r²SCAN", "program": "dft", "known_error": "Its classing of a given order agreed with a second analysis for all 137 antiferromagnets in our tests, so it is as sure as the calculated order and structure."}, "notes": ["The values leave out spin–orbit coupling.", "The remaining notes are on the crystal's structure and ground state.", "r²SCAN puts the magnetic metals Cr, Fe and Co too low in energy beside many of their compounds, so one that has been made can seem unstable, most of all where that element is among its competing phases.", "r²SCAN can give a metal moments that are too large, or that the real one lacks, and can choose the wrong order."], "values": {"is_altermagnet": false, "largest_spin_moment_within_a_sphere_μB": 2.77}, "structure": {"cell": {"a": 3.875, "b": 11.458, "c": 11.611}, "sites": [["Cr", "8i", 0, 0, 0.3341], ["Ni", "4a", 0, 0, 0], ["Pt", "8h", 0, 0.3422, 0], ["Pt", "16m", 0, 0.1574, 0.1665]], "relaxed_in": "r²SCAN", "starting_structure": "a calculated one from the Alexandria database"}, "ground_state": {"method": "r²SCAN", "program": "dft", "energy_above_hull_meV_per_atom": 3, "magnetic_order": "antiferromagnetic"}, "notes_on_the_results": {"notes": ["In the calculated order, spins are parallel out to 2.73 Å, and opposed in all of the Cr–Cr pairs at 2.75 Å and in none at 3.85 Å. The real crystal's pattern can be another.", "It isn't an altermagnet, since a translation takes one spin's atoms to the other's, which makes the two spins' bands the same at every k-point. None of the orders that were searched is one."]}}